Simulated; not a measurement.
{"material": "Al₀.₅Ga₀.₅N/AlN on AlN(0001)", "family": "junctions of wurtzite nitrides and oxides", "design": {"substrate": "AlN", "face": "0001", "first": "Al0.5Ga0.5N", "second": "AlN"}, "junction": "Al₀.₅Ga₀.₅N/AlN on AlN(0001)", "substrate": "AlN", "face": "0001", "method": "VASP. Each layer is strained to the substrate's lattice and relaxed in r²SCAN+rVV10. Its band edges are HSE06's, plus the shift that spin–orbit coupling gives the valence edge in r²SCAN. A superlattice of the two, relaxed in r²SCAN, lines them up. An alloy's conduction edge is the centre of its lowest unfolded valley.", "check_against_measurements": {"summary": "Against ten measured wurtzite junctions, all with GaN or ZnO as one side, changes in the barrier for holes were worse than predicting none. That comes from ScAlN on GaN, which missed a second-hand value (Jin et al., 2020, as quoted by Lonergan et al., 2026) by 0.79 eV. Our DFT code gives the same barrier within 0.01, and the cause is unchecked. Scandium was left out of these rules after that was seen. The other nine missed by 0.07 on average, where their measured barriers average only 0.11 and none is over 0.25, so they miss the bar too. Of four barriers for electrons, two came out at about half the measured value, and one at over twice it. Larger barriers are unchecked, and the gaps weren't scored.", "properties": {"barrier for electrons": {"bar": "missed, with only four measured junctions against the six needed, which were 0.18 eV off on barriers that average 0.33", "least_change_taken_as_resolved": "0.35 eV"}, "barrier for holes": {"bar": "missed, with an error in a change of 0.25 eV, or 0.09 without one junction with scandium, where predicting no change has 0.17 and the bar is half of that", "least_change_taken_as_resolved": "0.35 eV"}}, "failed": {"barrier for holes, counting one junction with scandium, which was then left out of the family": "an error in a change of 0.25 eV, against a bar of 0.09 and 0.17 for predicting no change"}}, "limits": "The atoms are at rest and the interfaces abrupt. Each layer is taken as coherent and uniform, whether or not it could be grown so. This method's gaps are mostly too small, by up to about 0.3 eV in cubic III–V compounds, 0.5 in cubic II–VI ones and 0.9 in ZnO, so it can close a narrow gap that is really open. On this polar face the layers' polarisation gives them fields. The barriers are the steps at the interfaces, without those. An alloy's small cell can split its top valence bands without any strain, which lifts its valence edge. The small cell also mixes the valleys, so the conduction edge can lie 0.3 eV above the cell's lowest level, and is then uncertain by about 0.1. The line-up is the mean over two cuts of the alloy's cell, of which the first is shown.", "definition": "A barrier is the step in energy that a carrier meets in passing from the first layer into the second, as the mean of the superlattice's two interfaces. For electrons it is the second layer's conduction edge less the first's, and for holes the first layer's valence edge less the second's.", "barriers_eV": {"HSE06": {"electrons": 0.818, "holes": 0.45}, "HSE06 with spin–orbit coupling": {"electrons": 0.818, "holes": 0.451}}, "alignment_as_calculated": "of type I, with both carriers in the first layer", "fields_along_0001_in_the_superlattices_layers_MV_per_cm": [-3.3, 3.2], "first_layer": {"material": "Al0.5Ga0.5N", "cell": "one special quasirandom structure of 32 atoms", "unstrained_a_by_Vegards_law_A": 3.142, "mean_strain_in_plane_percent": -1.27, "strain_along_growth_axis_percent": 0.79, "mean_tensile_stress_in_plane_GPa": -6.0, "mean_bond_lengths_A": {"Al–N": 1.881, "Ga–N": 1.932}, "band_gap_eV": {"HSE06": 4.369, "HSE06 with spin–orbit coupling": 4.367}, "HSE06_valleys_above_conduction_edge_eV": {"Γ": [0.0], "U": [1.34, 1.36, 1.35], "K": [1.73], "M": [2.31, 2.36, 2.34]}, "r2SCAN_splitting_of_top_two_valence_bands_by_strain_and_the_cells_low_symmetry_eV": 0.024, "structure_before_relaxing": {"cell_A": [[6.204, 0.0, 0.0], [-3.102, 5.373, 0.0], [0.0, 0.0, 10.23]], "symbols": ["Al", "N", "Al", "N", "Ga", "N", "Ga", "N", "Al", "N", "Al", "N", "Ga", "N", "Ga", "N", "Al", "N", "Ga", "N", "Al", "N", "Ga", "N", "Ga", "N", "Al", "N", "Ga", "N", "Al", "N"], "positions_A": [[-0.0, 1.791, 1.279], [-0.0, 1.791, 3.197], [1.551, 0.895, 3.836], [1.551, 0.895, 0.639], [-0.0, 1.791, 6.394], [-0.0, 1.791, 8.312], [1.551, 0.895, 8.952], [1.551, 0.895, 5.755], [-1.551, 4.477, 1.279], [-1.551, 4.477, 3.197], [-0.0, 3.582, 3.836], [-0.0, 3.582, 0.639], [-1.551, 4.477, 6.394], [-1.551, 4.477, 8.312], [-0.0, 3.582, 8.952], [-0.0, 3.582, 5.755], [3.102, 1.791, 1.279], [3.102, 1.791, 3.197], [4.653, 0.895, 3.836], [4.653, 0.895, 0.639], [3.102, 1.791, 6.394], [3.102, 1.791, 8.312], [4.653, 0.895, 8.952], [4.653, 0.895, 5.755], [1.551, 4.477, 1.279], [1.551, 4.477, 3.197], [3.102, 3.582, 3.836], [3.102, 3.582, 0.639], [1.551, 4.477, 6.394], [1.551, 4.477, 8.312], [3.102, 3.582, 8.952], [3.102, 3.582, 5.755]]}, "structure_after_relaxing": {"cell_A": [[6.204, 0.0, 0.0], [-3.102, 5.373, 0.0], [0.0, 0.0, 10.232]], "symbols": ["Al", "N", "Al", "N", "Ga", "N", "Ga", "N", "Al", "N", "Al", "N", "Ga", "N", "Ga", "N", "Al", "N", "Ga", "N", "Al", "N", "Ga", "N", "Ga", "N", "Al", "N", "Ga", "N", "Al", "N"], "positions_A": [[0.003, 1.789, 1.298], [0.032, 1.808, 3.186], [1.555, 0.896, 3.806], [1.553, 0.894, 0.707], [0.01, 1.792, 6.377], [0.005, 1.792, 8.314], [1.558, 0.897, 8.981], [1.589, 0.913, 5.702], [-1.559, 4.475, 1.295], [-1.557, 4.477, 3.196], [-0.007, 3.581, 3.807], [-0.036, 3.563, 0.695], [-1.553, 4.479, 6.377], [-1.585, 4.462, 8.326], [-0.005, 3.584, 8.981], [-0.002, 3.583, 5.691], [3.099, 1.798, 1.286], [3.068, 1.815, 3.171], [4.648, 0.903, 3.831], [4.652, 0.936, 0.687], [3.093, 1.796, 6.38], [3.095, 1.831, 8.276], [4.644, 0.903, 8.963], [4.618, 0.915, 5.775], [1.561, 4.472, 1.291], [1.556, 4.44, 3.235], [3.109, 3.576, 3.823], [3.141, 3.559, 0.623], [1.554, 4.467, 6.387], [1.583, 4.456, 8.342], [3.106, 3.574, 8.96], [3.105, 3.54, 5.709]]}}, "second_layer": {"material": "AlN", "cell": "four atoms", "unstrained_a_by_Vegards_law_A": 3.102, "mean_strain_in_plane_percent": 0.0, "strain_along_growth_axis_percent": 0.0, "mean_tensile_stress_in_plane_GPa": 0.0, "mean_bond_lengths_A": {"Al–N": 1.888}, "band_gap_eV": {"HSE06": 5.637, "HSE06 with spin–orbit coupling": 5.636}, "HSE06_valleys_above_conduction_edge_eV": {"Γ": [-0.0], "U": [0.67, 0.67, 0.67], "K": [0.71], "M": [1.55, 1.55, 1.55]}, "r2SCAN_splitting_of_top_two_valence_bands_eV": 0.223, "structure_before_relaxing": {"cell_A": [[3.102, 0.0, 0.0], [-1.551, 2.686, 0.0], [0.0, 0.0, 4.97]], "symbols": ["Al", "N", "Al", "N"], "positions_A": [[-0.0, 1.791, 1.242], [-0.0, 1.791, 3.106], [1.551, 0.895, 3.728], [1.551, 0.895, 0.621]]}, "structure_after_relaxing": {"cell_A": [[3.102, 0.0, 0.0], [-1.551, 2.686, 0.0], [0.0, 0.0, 4.97]], "symbols": ["Al", "N", "Al", "N"], "positions_A": [[0.0, 1.791, 1.226], [-0.0, 1.791, 3.123], [1.551, 0.895, 3.711], [1.551, 0.895, 0.638]]}}, "superlattice_before_relaxing": {"cell_A": [[6.204, 0.0, 0.0], [-3.102, 5.373, 0.0], [0.0, 0.0, 30.258]], "symbols": ["Al", "N", "Al", "N", "Ga", "N", "Ga", "N", "Al", "N", "Al", "N", "Ga", "N", "Ga", "N", "Al", "N", "Ga", "N", "Al", "N", "Ga", "N", "Ga", "N", "Al", "N", "Ga", "N", "Al", "N", "Al", "N", "Al", "N", "Al", "N", "Al", "N", "Al", "N", "Ga", "N", "Ga", "N", "Al", "N", "Al", "N", "Al", "N", "Al", "N", "Al", "N", "Al", "N", "Al", "N", "Al", "N", "Al", "N", "Al", "N", "Al", "N", "Al", "N", "Al", "N", "Al", "N", "Al", "N", "Al", "N", "Al", "N", "Al", "N", "Al", "N", "Al", "N", "Al", "N", "Al", "N", "Al", "N", "Al", "N", "Al", "N"], "positions_A": [[0.003, 1.789, 1.298], [0.032, 1.808, 3.186], [1.555, 0.896, 3.806], [1.553, 0.894, 0.707], [0.01, 1.792, 6.377], [0.005, 1.792, 8.314], [1.558, 0.897, 8.981], [1.589, 0.913, 5.702], [-1.559, 4.475, 1.295], [-1.557, 4.477, 3.196], [-0.007, 3.581, 3.807], [-0.036, 3.563, 0.695], [-1.553, 4.479, 6.377], [-1.585, 4.462, 8.326], [-0.005, 3.584, 8.981], [-0.002, 3.583, 5.691], [3.099, 1.798, 1.286], [3.068, 1.815, 3.171], [4.648, 0.903, 3.831], [4.652, 0.936, 0.687], [3.093, 1.796, 6.38], [3.095, 1.831, 8.276], [4.644, 0.903, 8.963], [4.618, 0.915, 5.775], [1.561, 4.472, 1.291], [1.556, 4.44, 3.235], [3.109, 3.576, 3.823], [3.141, 3.559, 0.623], [1.554, 4.467, 6.387], [1.583, 4.456, 8.342], [3.106, 3.574, 8.96], [3.105, 3.54, 5.709], [0.003, 1.789, 11.53], [0.032, 1.808, 13.417], [1.555, 0.896, 14.038], [1.553, 0.894, 10.939], [-1.559, 4.475, 11.527], [-1.557, 4.477, 13.428], [-0.007, 3.581, 14.039], [-0.036, 3.563, 10.927], [3.099, 1.798, 11.518], [3.068, 1.815, 13.403], [4.648, 0.903, 14.063], [4.652, 0.936, 10.919], [1.561, 4.472, 11.523], [1.556, 4.44, 13.467], [3.109, 3.576, 14.055], [3.141, 3.559, 10.854], [-0.0, 1.791, 16.574], [-0.0, 1.791, 18.471], [1.551, 0.895, 19.059], [1.551, 0.895, 15.986], [-0.0, 1.791, 21.544], [-0.0, 1.791, 23.441], [1.551, 0.895, 24.029], [1.551, 0.895, 20.956], [-0.0, 1.791, 26.514], [-0.0, 1.791, 28.411], [1.551, 0.895, 28.999], [1.551, 0.895, 25.926], [-1.551, 4.477, 16.574], [-1.551, 4.477, 18.471], [-0.0, 3.582, 19.059], [-0.0, 3.582, 15.986], [-1.551, 4.477, 21.544], [-1.551, 4.477, 23.441], [-0.0, 3.582, 24.029], [-0.0, 3.582, 20.956], [-1.551, 4.477, 26.514], [-1.551, 4.477, 28.411], [-0.0, 3.582, 28.999], [-0.0, 3.582, 25.926], [3.102, 1.791, 16.574], [3.102, 1.791, 18.471], [4.653, 0.895, 19.059], [4.653, 0.895, 15.986], [3.102, 1.791, 21.544], [3.102, 1.791, 23.441], [4.653, 0.895, 24.029], [4.653, 0.895, 20.956], [3.102, 1.791, 26.514], [3.102, 1.791, 28.411], [4.653, 0.895, 28.999], [4.653, 0.895, 25.926], [1.551, 4.477, 16.574], [1.551, 4.477, 18.471], [3.102, 3.582, 19.059], [3.102, 3.582, 15.986], [1.551, 4.477, 21.544], [1.551, 4.477, 23.441], [3.102, 3.582, 24.029], [3.102, 3.582, 20.956], [1.551, 4.477, 26.514], [1.551, 4.477, 28.411], [3.102, 3.582, 28.999], [3.102, 3.582, 25.926]]}, "superlattice_after_relaxing": {"cell_A": [[6.204, 0.0, 0.0], [-3.102, 5.373, 0.0], [0.0, 0.0, 30.258]], "symbols": ["Al", "N", "Al", "N", "Ga", "N", "Ga", "N", "Al", "N", "Al", "N", "Ga", "N", "Ga", "N", "Al", "N", "Ga", "N", "Al", "N", "Ga", "N", "Ga", "N", "Al", "N", "Ga", "N", "Al", "N", "Al", "N", "Al", "N", "Al", "N", "Al", "N", "Al", "N", "Ga", "N", "Ga", "N", "Al", "N", "Al", "N", "Al", "N", "Al", "N", "Al", "N", "Al", "N", "Al", "N", "Al", "N", "Al", "N", "Al", "N", "Al", "N", "Al", "N", "Al", "N", "Al", "N", "Al", "N", "Al", "N", "Al", "N", "Al", "N", "Al", "N", "Al", "N", "Al", "N", "Al", "N", "Al", "N", "Al", "N", "Al", "N"], "positions_A": [[0.003, 1.791, 1.274], [0.034, 1.809, 3.174], [1.555, 0.896, 3.793], [1.55, 0.893, 0.672], [0.011, 1.791, 6.368], [0.005, 1.791, 8.316], [1.559, 0.897, 8.974], [1.589, 0.914, 5.698], [-1.552, 4.479, 1.282], [-1.553, 4.478, 3.191], [-0.007, 3.58, 3.798], [-0.036, 3.563, 0.655], [-1.554, 4.479, 6.366], [-1.586, 4.461, 8.327], [-0.005, 3.584, 8.974], [-0.002, 3.582, 5.689], [3.098, 1.792, 1.269], [3.068, 1.812, 3.162], [4.649, 0.904, 3.817], [4.654, 0.935, 0.66], [3.094, 1.797, 6.37], [3.096, 1.832, 8.277], [4.644, 0.902, 8.962], [4.618, 0.915, 5.772], [1.552, 4.475, 1.283], [1.553, 4.44, 3.232], [3.11, 3.575, 3.804], [3.139, 3.564, 0.651], [1.556, 4.467, 6.377], [1.585, 4.456, 8.345], [3.106, 3.574, 8.959], [3.105, 3.54, 5.701], [0.004, 1.791, 11.528], [0.034, 1.811, 13.423], [1.551, 0.895, 14.043], [1.553, 0.894, 10.945], [-1.557, 4.475, 11.528], [-1.555, 4.476, 13.438], [-0.007, 3.579, 14.052], [-0.036, 3.563, 10.93], [3.099, 1.798, 11.523], [3.067, 1.816, 13.419], [4.652, 0.903, 14.064], [4.651, 0.936, 10.929], [1.56, 4.471, 11.525], [1.554, 4.437, 13.478], [3.109, 3.579, 14.062], [3.141, 3.559, 10.863], [0.007, 1.794, 16.566], [0.004, 1.792, 18.46], [1.551, 0.895, 19.061], [1.552, 0.896, 15.947], [-0.001, 1.791, 21.548], [-0.001, 1.791, 23.443], [1.551, 0.896, 24.04], [1.551, 0.895, 20.954], [0.001, 1.79, 26.532], [0.002, 1.79, 28.427], [1.551, 0.894, 29.029], [1.551, 0.896, 25.933], [-1.55, 4.478, 16.557], [-1.551, 4.478, 18.455], [-0.0, 3.582, 19.058], [-0.003, 3.58, 15.953], [-1.551, 4.477, 21.551], [-1.551, 4.477, 23.445], [0.0, 3.582, 24.042], [-0.001, 3.582, 20.952], [-1.551, 4.479, 26.53], [-1.551, 4.48, 28.422], [-0.004, 3.581, 29.022], [0.001, 3.582, 25.937], [3.095, 1.793, 16.569], [3.098, 1.792, 18.462], [4.653, 0.895, 19.051], [4.652, 0.898, 16.015], [3.102, 1.791, 21.549], [3.102, 1.791, 23.444], [4.653, 0.895, 24.043], [4.653, 0.895, 20.948], [3.101, 1.79, 26.533], [3.1, 1.789, 28.427], [4.653, 0.899, 29.025], [4.653, 0.895, 25.937], [1.55, 4.469, 16.562], [1.551, 4.474, 18.458], [3.102, 3.582, 19.058], [3.105, 3.579, 15.958], [1.551, 4.478, 21.549], [1.551, 4.478, 23.444], [3.101, 3.582, 24.043], [3.102, 3.582, 20.952], [1.551, 4.478, 26.537], [1.55, 4.478, 28.434], [3.106, 3.581, 29.021], [3.101, 3.582, 25.937]]}, "run_times": ["r²SCAN+rVV10 relaxation of a strained layer in VASP, 2 runs (4 to 32 atoms): 98 to 785 s each on 16 vCPUs (AMD EPYC, Intel Xeon).", "r²SCAN and HSE06 levels of a strained layer in VASP, 2 runs (4 to 32 atoms): 66 to 1,440 s each on 16 vCPUs (AMD EPYC).", "r²SCAN levels of a strained layer, without and with spin–orbit coupling, in VASP, 2 runs (4 to 32 atoms): 37 to 1,133 s each on 16 vCPUs (Intel Xeon).", "r²SCAN relaxation of the superlattice in VASP, 2 runs (96 atoms): 753 to 887 s each on 60 vCPUs (AMD EPYC)."]}